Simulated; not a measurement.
{"formula": "CaNb2O6", "space_group": "Pbcn", "property": "relaxed structure and ground state", "method": {"name": "r²SCAN", "program": "ABINIT 10.8.3", "in_general": "The crystal is relaxed with density functional theory in ABINIT, a plane-wave PAW code, using r²SCAN, a meta-GGA functional, with spin. DFT starts from a learned potential's guess (PET-MAD or PET-OMat) where that lies near the starting structure, and from the starting structure too where the guess goes far. A few collinear magnetic orders are tried wherever a moment survives, and the relaxation keeps the starting symmetry unless such an order lowers it. All this is at 0 K, for perfectly ordered crystals, without zero-point energy, spin–orbit coupling, a Hubbard U or long-range dispersion forces. ABINIT's PAW files are the JTH set, which was made with PBE.", "caveats": ["With this program's PAW files, the formation energies of some oxides, nitrides and fluorides lay 0.04 to 0.07 eV per atom from another program's in tests."]}, "values": {"volume_Å3_per_atom": 12.57, "density_g_per_cm3": 4.73, "formation_energy_eV_per_atom": -3.131, "band_gap_eV": 4.22, "least_direct_gap_eV": 4.31, "magnetic_order": "none"}, "structure": {"cell": {"a": 14.997, "b": 5.783, "c": 5.217}, "sites": [["Ca", "4c", 0, 0.2216, 0.25], ["Nb", "8d", 0.1652, 0.3144, 0.7008], ["O", "8d", 0.0885, 0.0985, 0.5957], ["O", "8d", 0.0998, 0.4302, 0.9918], ["O", "8d", 0.2429, 0.3595, 0.3766]], "relaxed_in": "r²SCAN", "starting_structure": "a measured one from the Crystallography Open Database", "before_relaxation": {"space_group": "Pbcn", "cell": {"a": 14.926, "b": 5.752, "c": 5.204}, "sites": [["Ca", "4c", 0, 0.2244, 0.25], ["Nb", "8d", 0.1653, 0.3166, 0.7013], ["O", "8d", 0.0893, 0.0997, 0.596], ["O", "8d", 0.1003, 0.428, 0.9944], ["O", "8d", 0.2424, 0.3649, 0.3734]]}}, "measured": ["Measured at an unlisted temperature: a = 14.926 Å, b = 5.752 Å and c = 5.204 Å (Cummings and Simonsen, American Mineralogist 55, 90, 1970; COD 9000191). The relaxed volume is 1.3% larger. In the measured cell, the relaxed fractional coordinates put every atom within 0.04 Å of its measured place."], "notes_on_the_results": {"notes": ["Relaxed CaNb₂O₆: space group Pbcn, 36 atoms in the primitive cell, 12.57 Å³ per atom, 4.73 g/cm³", "Neighbours: Ca has 8 O (4 at 2.35, 2 at 2.42 and 2 at 2.81 Å). Nb has 6 O (5 at 1.78 to 2.08 and 1 at 2.40 Å) [NbO₆ octahedron, uneven bonds, angles 71 to 104°]. O1 has 1 Nb at 1.78 Å and 2 Ca at 2.35 and 2.42 Å. O2 has 2 Nb at 1.93 and 2.08 Å (115° apart) and 2 Ca at 2.35 and 2.81 Å. O3 has 3 Nb (1 at 1.94, 1 at 2.07 and 1 at 2.40 Å, the nearest two 136° apart). The shortest Nb–Nb distance is 3.38 Å, Ca–Nb 3.46 Å and Ca–Ca 3.66 Å.", "Formation energy: −3.131 eV per atom, from fcc Ca (space group Fm-3m), bcc Nb (space group Im-3m) and O₂ molecules.", "Magnetism: no moments survive from a start with parallel spins.", "Band gap (r²SCAN): 4.22 eV, indirect, from a point near k = (0, 0, 0.33) to Γ. The least direct gap is 4.31 eV, at Γ. Here k is in the reciprocal axes of the conventional cell."]}, "run_times": {"this_calculation": ["ABINIT, r²SCAN single point, 2 runs (36 atoms): 13 min (12 k-points, spin-polarised, light settings) and 16 min (50 k-points) on 16 vCPUs (AMD EPYC).", "The learned potential PET-OMat, finite-difference Hessian to precondition DFT's relaxation (36 atoms): 17 s on 4 vCPUs (AMD EPYC).", "ABINIT, r²SCAN relaxation (36 atoms, 12 k-points, 3 steps): 20 min on 16 vCPUs (AMD EPYC).", "ABINIT, r²SCAN single point with band energies (36 atoms, 24 k-points, bands at 59 k-points): 20 min on 16 vCPUs (AMD EPYC).", "Together these used 19 vCPU-hours."]}}